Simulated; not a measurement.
{"formula": "V2FePt8", "space_group": "C2/m", "property": "relaxed structure and formation energy", "method": {"name": "r²SCAN", "program": "our DFT code", "known_error": "On magnetic metals in our tests, it missed measured formation enthalpies by 0.08 eV per atom and volumes by 2% on average. Its competing phases and elements may have used any of our builds. Put on one zero, their energies agreed within 0.13 meV per atom in nine of ten, but about one magnetic run in fifty ended in another state."}, "notes": ["A learned potential took the relaxation's first steps, and DFT finished it. No distortion of lower symmetry was looked for, except any that an order of spins or orbitals brings, so the crystal may be unstable against one.", "The values with spin–orbit coupling rest on a further run, with no atom moved and the spins started along c. All the others leave it out. In our tests on six compounds, our DFT code and VASP differed by 0.01 eV per atom on average in the coupling's effect on the formation energy.", "The hull is built from a list of measured and predicted phases of these elements, in the same method. Most of those were relaxed by a learned potential and then loosely by DFT, which in a few left the potential's cell as it was.", "In our tests the cohesive energies of 22 transition metals missed by 0.4 eV per atom on average, and a compound carries its elements' errors in proportion.", "The states at the Fermi level are averaged over about 0.1 eV.", "A label such as Pt1 counts that element's sites, in the structure's order.", "The formation energy is relative to bcc V, ferromagnetic bcc Fe and fcc Pt.", "Our list of phases has no other structure of this formula, so none was compared.", "r²SCAN puts the magnetic metals Cr, Fe and Co too low in energy beside many of their compounds, so one that has been made can seem unstable, most of all where that element is among its competing phases. In our tests, the formation energies of CoSb, Co₂P, Zr₂Co, HfCo₂, FeGe, FeSi and Cr₃Si lay about 0.1 to 0.2 eV per atom above measured ones, but those of Pt's alloys with Cr or Fe (CrPt₃, FePt, FePt₃ and Fe₃Pt) lay about as far below.", "r²SCAN can give a metal moments that are too large, or that the real one lacks, and can choose the wrong order."], "caution": "Some of these results are doubtful; see the notes after them.", "structure": {"cell": {"a": 13.98, "b": 3.9, "c": 6.164, "beta": 105.61}, "sites": [["V", "4i", 0.2768, 0, 0.3535], ["Fe", "2a", 0, 0, 0], ["Pt", "4i", 0.0992, 0, 0.4556], ["Pt", "4i", 0.1804, 0, 0.9177], ["Pt", "4i", 0.3561, 0, 0.8006], ["Pt", "4i", 0.4547, 0, 0.2669]], "relaxed_in": "r²SCAN", "before_relaxation": {"source": "a calculated one from the Alexandria database", "space_group": "C2/m", "cell": {"a": 14.048, "b": 3.916, "c": 6.23, "beta": 106.1}, "sites": [["V", "4i", 0.2779, 0, 0.3494], ["Fe", "2a", 0, 0, 0], ["Pt", "4i", 0.1012, 0, 0.4559], ["Pt", "4i", 0.1808, 0, 0.9147], ["Pt", "4i", 0.3559, 0, 0.8004], ["Pt", "4i", 0.4552, 0, 0.2676]]}}, "values": {"formation_energy_eV_per_atom": -0.424, "energy_above_hull_meV_per_atom": 48, "cohesive_energy_eV_per_atom": 5.83, "band_gap_eV": 0.0, "states_at_fermi_level_per_eV_per_atom": 0.79, "unenhanced_sommerfeld_coefficient_mJ_per_K2_per_mol_of_atoms": 1.86, "density_g_per_cm3": 17.63, "volume_Å3_per_atom": 14.71, "magnetic_order": "ferrimagnetic", "kind_of_order_is_decided_in_this_method": false, "net_moment_μB_per_formula_unit": 1.78, "formation_energy_with_spin_orbit_eV_per_atom": -0.408, "band_gap_with_spin_orbit_eV": 0.0, "states_at_fermi_level_with_spin_orbit_per_eV_per_atom": 0.79, "dimensions_of_bonding": 3, "is_polar": false, "nearest_neighbours_Å": {"V–Pt": 2.66, "Fe–Pt": 2.7}, "neighbours": {"V": "10 Pt at 2.66 to 2.74 Å and 2 V at 2.89 Å [cuboctahedron]", "Fe": "12 Pt at 2.70 to 2.83 Å [cuboctahedron]", "Pt1": "3 V (2 at 2.66 and 1 at 2.72 Å), 8 Pt at 2.69 to 2.97 Å and 1 Fe at 2.78 Å [cuboctahedron]", "Pt2": "3 V (1 at 2.66 and 2 at 2.74 Å), 1 Fe at 2.70 Å and 8 Pt (3 at 2.74, 4 at 2.75 and 1 at 2.77 Å) [cuboctahedron]", "Pt3": "3 V at 2.68 Å, 7 Pt at 2.69 to 2.83 Å and 2 Fe at 2.83 Å [cuboctahedron]", "Pt4": "1 V at 2.68 Å, 2 Fe at 2.73 Å and 9 Pt at 2.74 to 2.83 Å [cuboctahedron]"}, "shortest_distances_of_other_pairs_Å": {"V–Fe": 3.9, "Fe–Fe": 3.9}, "lowest_mixture_of_other_formulas": [{"formula": "VPt3", "space_group": "Pm-3m", "share_of_atoms": 0.606, "formation_energy_eV_per_atom": -0.524, "structure_is_from": "the Materials Project"}, {"formula": "VFe2Pt6", "space_group": "Fmmm", "share_of_atoms": 0.273, "formation_energy_eV_per_atom": -0.434, "structure_is_by_analogy": true}, {"formula": "FePt3", "space_group": "Pm-3m", "share_of_atoms": 0.121, "formation_energy_eV_per_atom": -0.297, "structure_is_from": "the Materials Project"}], "energy_above_that_mixture_meV_per_atom": 48}, "notes_on_the_results": {"notes": ["The magnetic order is undecided, since the lowest states are too close to rank with confidence."]}, "run_times": {"relaxation_and_ground_state": ["The learned potential PET-OMat, first guess at the structure, which DFT may not use (11 atoms): 7 s on 4 vCPUs (Intel Xeon).", "Our DFT code, r²SCAN single point, 2 runs (11 atoms): 16 s (200 k-points, light settings) and 21 s (72 k-points, spin-polarised) on 4 vCPUs (AMD EPYC).", "Our DFT code, r²SCAN single point, 14 runs (spin-polarised): from 7 s (11 atoms, 200 k-points, light settings) to 43 s (22 atoms, 294 k-points) on 16 vCPUs (AMD EPYC), summing to 5.2 min.", "Our DFT code, r²SCAN relaxation, 3 runs (spin-polarised): from 28 s (11 atoms, 240 k-points, 5 steps) to 36 s (11 atoms, 240 k-points, 6 steps) on 16 vCPUs (AMD EPYC), summing to 99 s.", "Our DFT code, r²SCAN single point with band energies (11 atoms, 588 k-points, bands at 404 k-points, spin-polarised): 66 s on 16 vCPUs (AMD EPYC).", "Our DFT code, r²SCAN single point with density of states (11 atoms, 135 k-points, 1,080-point k-mesh for the density of states, spin-polarised): 20 s on 16 vCPUs (AMD EPYC).", "Our DFT code, r²SCAN+SOC single point with density of states (11 atoms, 135 k-points, 1,080-point k-mesh for the density of states): 97 s on 16 vCPUs (AMD EPYC).", "Together these used 2.7 vCPU-hours."]}}